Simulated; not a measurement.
{"formula": "Sr3YTe4", "space_group": "Cmmm", "property": "Bader charges", "method": {"name": "r²SCAN+rVV10, with Bader's analysis of the density", "program": "our DFT code", "known_error": "In our tests on over 100 crystals, our DFT code's and VASP's mean charges of an element differed by 0.01 e in the median, and by about 0.3 e at most, in perchlorates, where our DFT code's match a calculation with all the electrons."}, "notes": ["A Bader charge is not an oxidation state: in a salt it's usually smaller, and in an alloy it also counts how the atoms share the space.", "Our own script averages the atoms' charges, and gives any maximum of the density on a bond between two like atoms of a non-metal or metalloid to those atoms.", "Electrons between the atoms, as in an electride, count as an atom's unless the density has a maximum there.", "The values leave out spin–orbit coupling."], "structure": {"cell": {"a": 9.241, "b": 13.005, "c": 4.577}, "sites": [["Sr", "2a", 0, 0, 0], ["Sr", "4f", 0.25, 0.25, 0.5], ["Y", "2b", 0.5, 0, 0], ["Te", "4h", 0.2641, 0, 0.5], ["Te", "4i", 0, 0.2579, 0]], "relaxed_in": "r²SCAN+rVV10", "starting_structure": "a calculated one from the Alexandria database"}, "values": {"mean_charges_e": {"Sr": 1.43, "Y": 1.77, "Te": -1.52}, "mean_basin_volumes_Å3": {"Sr": 20.2, "Y": 18.1, "Te": 49.1}}, "ground_state": {"method": "r²SCAN+rVV10", "program": "our DFT code", "energy_above_hull_meV_per_atom": 39, "magnetic_order": "none"}, "run_times": {"this_property": ["Our DFT code, r²SCAN+rVV10 single point with Bader charges (8 atoms, 336 k-points): 12 s on 16 vCPUs (AMD EPYC)."]}}